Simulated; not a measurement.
{"material": "amorphous Ta₁O₁.₈₂N₀.₄₅ on Ge", "family": "amorphous insulators on silicon, germanium and other cubic channels", "design": {"channel": "Ge", "host": "Ta", "guest": null, "share": 0.3, "nitrogen": 0.2}, "what": "one periodic stack of amorphous Ta₁O₁.₈₂N₀.₄₅ and Ge(001), with two interfaces", "formula": "Ta38Ge88N20O81", "method": "A stack is periodic, with two abrupt interfaces on Ge(001), and has no native oxide, interlayer, hydrogen or fixed charge. The insulator has just enough extra anions to take the electrons of the faces' cut bonds. The insulator was melted and quenched between the faces by the learned potential PET-MAD, with every mass set to 25 u, under restraints that keep the channel whole, its back bonds free of anions, the anions apart and the film unpolarised. Then r²SCAN relaxed it for up to about eight steps at one k-point, with the channel's inner planes held, and lined up the two sides by the potentials at their atoms. The insulator's edges are medians over 6 cells of the glass alone, which PET-MAD quenched and r²SCAN relaxed. They are from PBE0 with 1/ε∞ of exact exchange, in one snapshot of PET-MAD's zero-point and 300 K vibrations. The channel's edges are HSE06's at r²SCAN's lattice, with the valence edge raised as spin–orbit coupling raises r²SCAN's. The code is our DFT code, but for the channel's lattice and spin–orbit shift and the glass's ε∞, which are VASP's.", "check_against_measurements": {"summary": "This method failed its check, against internal photoemission from one group on 12 channels and photoemission from seven groups on silicon. Between channels, a change in the insulator's conduction edge over the channel's valence edge was 0.68 eV off (root mean square), where 0.5 was allowed and predicting no change gives 0.70. A change of insulator was 0.69 eV off for electrons, against 0.64, and 0.87 for holes, against 0.92. Without silica, both were about twice as far off as predicting no change. Against internal photoemission, the conduction edges of insulators other than silica lay 0.5 eV too low on silicon, on average, and 0.5 eV too high on germanium. Barriers for holes were 0.7 eV too high on average, and Al₂O₃'s and HfO₂'s on silicon 0.9 to 2.3 eV too high. Nine of the alloy channels weren't compared, SiGe among them. The channel's gap, which the barrier for electrons subtracts, is unchecked, as are the density, the permittivity and the bonds.", "properties": {}}, "caveats": ["The potential feels no long-range field, and it sets where the ions near the interface end up, and so the interface's dipole. Melting eight pairs again in r²SCAN moved their mean barriers by up to 0.7 eV, and the standard errors leave that out.", "A stack has a gap if r²SCAN gives it over 0.3 eV at its one k-point. The others are averaged in, and the mean is unsound if they are the majority.", "By our own rule, a cell is partly crystallised if its cations' strongest Bragg peak is over half a perfect crystal's. Glassy ones have 0.15 to 0.4 of it, and some lie between.", "The hybrid's gaps of these glasses can miss those of real films by about 2 eV either way. Silica's is 9.9 eV against a measured 8.9 (Afanas'ev and Stesmans, 2000)."], "this_stack": {"electron_barrier_ev": 0.684, "hole_barrier_ev": 2.875, "r2scan_gap_at_one_k_point_ev": 0.812}, "mean_of_all_stacks": {"electron_barrier_ev": 1.227, "hole_barrier_ev": 2.331, "percent_with_a_gap": 100.0}, "partly_crystallised": false, "strongest_bragg_peak_of_the_cations": 0.295, "mean_atom_of_the_channel_faces": {"bonds_to_insulator_anions": 2.062, "bonds_to_insulator_cations": 0.062, "bonds_along_the_face": 0.0, "share_with_under_four_bonds": 0.0}, "largest_force_left_ev_angstrom": 0.094, "quench_ps": 13.8, "structure_from_learned_potential": {"lattice_angstrom": [[11.361, 0.0, 0.0], [0.0, 11.361, 0.0], [0.0, 0.0, 33.099]], "sites_fractional": [["Ge", 0.044, 0.02, 0.4322], ["Ge", 0.2438, 0.244, 0.425], ["Ge", 0.0167, 0.5261, 0.4225], ["Ge", 0.2222, 0.7341, 0.4307], ["Ge", 0.5101, 0.039, 0.4288], ["Ge", 0.7407, 0.2208, 0.4288], ["Ge", 0.5271, 0.5166, 0.4353], ["Ge", 0.7277, 0.7219, 0.4316], ["Ge", 0.1187, 0.3712, 0.3843], ["Ge", 0.3811, 0.1387, 0.381], ["Ge", 0.1261, 0.8743, 0.3842], ["Ge", 0.3747, 0.6233, 0.3918], ["Ge", 0.6308, 0.3719, 0.3895], ["Ge", 0.8798, 0.1103, 0.3885], ["Ge", 0.616, 0.8736, 0.392], ["Ge", 0.8683, 0.631, 0.3838], ["Ge", 0.994, 0.2446, 0.3436], ["Ge", 0.2543, 0.0013, 0.343], ["Ge", 0.9988, 0.7528, 0.3424], ["Ge", 0.252, 0.4987, 0.3452], ["Ge", 0.5077, 0.2603, 0.3419], ["Ge", 0.7479, 0.9901, 0.3459], ["Ge", 0.4965, 0.7494, 0.3463], ["Ge", 0.7493, 0.4979, 0.3439], ["Ge", 0.125, 0.125, 0.3003], ["Ge", 0.375, 0.375, 0.3003], ["Ge", 0.125, 0.625, 0.3003], ["Ge", 0.375, 0.875, 0.3003], ["Ge", 0.625, 0.125, 0.3003], ["Ge", 0.875, 0.375, 0.3003], ["Ge", 0.625, 0.625, 0.3003], ["Ge", 0.875, 0.875, 0.3003], ["Ge", 0.0, 0.0, 0.2574], ["Ge", 0.25, 0.25, 0.2574], ["Ge", 0.0, 0.5, 0.2574], ["Ge", 0.25, 0.75, 0.2574], ["Ge", 0.5, 0.0, 0.2574], ["Ge", 0.75, 0.25, 0.2574], ["Ge", 0.5, 0.5, 0.2574], ["Ge", 0.75, 0.75, 0.2574], ["Ge", 0.125, 0.375, 0.2145], ["Ge", 0.375, 0.125, 0.2145], ["Ge", 0.125, 0.875, 0.2145], ["Ge", 0.375, 0.625, 0.2145], ["Ge", 0.625, 0.375, 0.2145], ["Ge", 0.875, 0.125, 0.2145], ["Ge", 0.625, 0.875, 0.2145], ["Ge", 0.875, 0.625, 0.2145], ["Ge", 0.0, 0.25, 0.1716], ["Ge", 0.25, 0.0, 0.1716], ["Ge", 0.0, 0.75, 0.1716], ["Ge", 0.25, 0.5, 0.1716], ["Ge", 0.5, 0.25, 0.1716], ["Ge", 0.75, 0.0, 0.1716], ["Ge", 0.5, 0.75, 0.1716], ["Ge", 0.75, 0.5, 0.1716], ["Ge", 0.125, 0.125, 0.1287], ["Ge", 0.375, 0.375, 0.1287], ["Ge", 0.125, 0.625, 0.1287], ["Ge", 0.375, 0.875, 0.1287], ["Ge", 0.625, 0.125, 0.1287], ["Ge", 0.875, 0.375, 0.1287], ["Ge", 0.625, 0.625, 0.1287], ["Ge", 0.875, 0.875, 0.1287], ["Ge", 0.9948, 0.0105, 0.0834], ["Ge", 0.2583, 0.24, 0.0861], ["Ge", 0.0002, 0.4979, 0.0861], ["Ge", 0.2423, 0.7607, 0.0872], ["Ge", 0.5085, 0.0005, 0.0843], ["Ge", 0.7417, 0.2544, 0.0834], ["Ge", 0.5021, 0.5022, 0.0848], ["Ge", 0.75, 0.7476, 0.0842], ["Ge", 0.1183, 0.3552, 0.0475], ["Ge", 0.3945, 0.1319, 0.0402], ["Ge", 0.1343, 0.8951, 0.0429], ["Ge", 0.3664, 0.6354, 0.0476], ["Ge", 0.6451, 0.4013, 0.0388], ["Ge", 0.8626, 0.13, 0.0374], ["Ge", 0.6276, 0.8727, 0.0396], ["Ge", 0.8885, 0.6324, 0.0422], ["Ge", 0.9831, 0.2696, 0.9965], ["Ge", 0.2892, 0.988, 0.998], ["Ge", 0.016, 0.7681, 0.9992], ["Ge", 0.2382, 0.4939, 0.0113], ["Ge", 0.4872, 0.3009, 0.9999], ["Ge", 0.7864, 0.9589, 0.9941], ["Ge", 0.4732, 0.764, 0.001], ["Ge", 0.8164, 0.5024, 0.9859], ["N", 0.3555, 0.8526, 0.9745], ["O", 0.3493, 0.6301, 0.9455], ["N", 0.9867, 0.9981, 0.6041], ["O", 0.3381, 0.523, 0.8105], ["O", 0.029, 0.4394, 0.5383], ["O", 0.406, 0.0209, 0.4689], ["O", 0.1908, 0.4692, 0.9577], ["Ta", 0.2454, 0.9863, 0.4843], ["O", 0.2434, 0.0843, 0.9583], ["O", 0.2599, 0.7088, 0.7268], ["O", 0.2762, 0.8217, 0.472], ["Ta", 0.6711, 0.8808, 0.8019], ["Ta", 0.8802, 0.0678, 0.5643], ["O", 0.5127, 0.4455, 0.6646], ["O", 0.2578, 0.0483, 0.5371], ["N", 0.5745, 0.0154, 0.6426], ["Ta", 0.3139, 0.2419, 0.8528], ["O", 0.1445, 0.1843, 0.6067], ["O", 0.3727, 0.4212, 0.994], ["N", 0.7119, 0.7082, 0.7942], ["O", 0.6447, 0.2873, 0.616], ["Ta", 0.5506, 0.3693, 0.718], ["Ta", 0.0802, 0.5725, 0.5091], ["Ta", 0.9553, 0.2485, 0.6969], ["O", 0.8857, 0.6141, 0.9498], ["O", 0.5377, 0.9212, 0.8321], ["O", 0.6207, 0.7252, 0.6833], ["Ta", 0.6281, 0.6142, 0.9218], ["O", 0.9616, 0.2056, 0.8183], ["Ta", 0.6958, 0.152, 0.7528], ["O", 0.7355, 0.1788, 0.8165], ["O", 0.4933, 0.472, 0.4914], ["O", 0.0527, 0.3216, 0.7409], ["N", 0.6392, 0.6114, 0.4597], ["O", 0.4094, 0.1761, 0.6205], ["O", 0.8219, 0.7894, 0.4672], ["O", 0.5769, 0.6792, 0.972], ["Ta", 0.1135, 0.0781, 0.9209], ["Ta", 0.4022, 0.0326, 0.656], ["N", 0.1774, 0.1098, 0.4465], ["Ta", 0.2843, 0.1515, 0.5835], ["Ta", 0.6866, 0.1454, 0.6488], ["Ta", 0.9095, 0.8455, 0.6302], ["O", 0.8324, 0.8409, 0.5803], ["O", 0.7839, 0.8797, 0.6617], ["O", 0.7544, 0.6215, 0.8808], ["O", 0.9213, 0.6775, 0.6327], ["Ta", 0.6398, 0.3156, 0.8317], ["N", 0.271, 0.993, 0.6216], ["Ta", 0.8913, 0.3549, 0.5106], ["Ta", 0.0586, 0.7964, 0.808], ["O", 0.1449, 0.9119, 0.9209], ["Ta", 0.6165, 0.8965, 0.6864], ["N", 0.1077, 0.6983, 0.9589], ["N", 0.0023, 0.7074, 0.5289], ["N", 0.6337, 0.2431, 0.6968], ["O", 0.3633, 0.0845, 0.8572], ["O", 0.6784, 0.4724, 0.8271], ["Ta", 0.3717, 0.1425, 0.7561], ["O", 0.0456, 0.6038, 0.6937], ["Ta", 0.8899, 0.5645, 0.6731], ["O", 0.8513, 0.1698, 0.6605], ["N", 0.7589, 0.9358, 0.8538], ["O", 0.1884, 0.8833, 0.8313], ["O", 0.3328, 0.1078, 0.7017], ["N", 0.946, 0.4096, 0.9714], ["Ta", 0.3666, 0.4639, 0.9316], ["O", 0.8157, 0.6397, 0.7146], ["Ta", 0.8008, 0.6001, 0.8278], ["O", 0.6541, 0.4987, 0.7302], ["O", 0.7497, 0.5144, 0.6394], ["O", 0.2313, 0.6663, 0.882], ["Ta", 0.3427, 0.4079, 0.5112], ["N", 0.8385, 0.2737, 0.466], ["Ta", 0.6043, 0.2215, 0.9251], ["O", 0.5578, 0.5183, 0.5725], ["O", 0.4844, 0.2854, 0.847], ["Ta", 0.111, 0.025, 0.6421], ["Ta", 0.2563, 0.7739, 0.9295], ["Ta", 0.0353, 0.5469, 0.9398], ["O", 0.0541, 0.5209, 0.8848], ["O", 0.408, 0.3118, 0.7371], ["O", 0.6245, 0.3078, 0.7715], ["O", 0.9394, 0.6999, 0.8312], ["O", 0.5298, 0.1042, 0.7621], ["O", 0.5592, 0.0751, 0.9022], ["Ta", 0.3382, 0.6549, 0.776], ["Ta", 0.3496, 0.924, 0.8371], ["O", 0.8925, 0.4711, 0.8006], ["O", 0.1771, 0.1839, 0.8827], ["O", 0.4461, 0.8961, 0.688], ["O", 0.7292, 0.9568, 0.9432], ["O", 0.1262, 0.4024, 0.8203], ["O", 0.1669, 0.6565, 0.8035], ["Ta", 0.6463, 0.6636, 0.7363], ["O", 0.2836, 0.2332, 0.7984], ["N", 0.4704, 0.3122, 0.9419], ["O", 0.5948, 0.7771, 0.901], ["O", 0.4831, 0.63, 0.749], ["O", 0.9597, 0.4872, 0.4721], ["N", 0.2945, 0.3367, 0.466], ["O", 0.386, 0.7784, 0.8056], ["O", 0.9091, 0.8703, 0.9803], ["O", 0.8662, 0.9695, 0.5193], ["O", 0.506, 0.5266, 0.9017], ["Ta", 0.8627, 0.7939, 0.5233], ["O", 0.7314, 0.6872, 0.5336], ["O", 0.3258, 0.0057, 0.7816], ["O", 0.9603, 0.065, 0.887], ["O", 0.6234, 0.1305, 0.4494], ["O", 0.0258, 0.1685, 0.9577], ["O", 0.3553, 0.8573, 0.8888], ["O", 0.6979, 0.4857, 0.9502], ["O", 0.6718, 0.1921, 0.9727], ["Ta", 0.9988, 0.3463, 0.7934], ["O", 0.6996, 0.0408, 0.7057], ["Ta", 0.1092, 0.7508, 0.7073], ["O", 0.7453, 0.0929, 0.5927], ["Ta", 0.2057, 0.5329, 0.8506], ["Ta", 0.6448, 0.5526, 0.5205], ["O", 0.7032, 0.2925, 0.8856], ["O", 0.612, 0.8516, 0.7456], ["N", 0.2931, 0.4086, 0.8824], ["Ta", 0.8821, 0.0593, 0.8385], ["O", 0.9339, 0.3992, 0.6741], ["O", 0.2461, 0.5403, 0.5219], ["N", 0.1215, 0.6218, 0.4502], ["O", 0.7607, 0.0023, 0.7776], ["O", 0.0751, 0.1375, 0.6841], ["O", 0.974, 0.9499, 0.8141], ["N", 0.0693, 0.8686, 0.6649], ["O", 0.3297, 0.2903, 0.5518], ["N", 0.0331, 0.8039, 0.7522], ["Ta", 0.6141, 0.4454, 0.6207], ["N", 0.751, 0.4347, 0.526], ["Ta", 0.6455, 0.9307, 0.8962], ["O", 0.9207, 0.217, 0.546], ["O", 0.8495, 0.2203, 0.7405], ["O", 0.0764, 0.9437, 0.479]]}, "structure_after_r2scan": {"lattice_angstrom": [[11.361, 0.0, 0.0], [0.0, 11.361, 0.0], [0.0, 0.0, 33.099]], "sites_fractional": [["Ge", 0.0439, 0.018, 0.4316], ["Ge", 0.2426, 0.2411, 0.4251], ["Ge", 0.0167, 0.5228, 0.4223], ["Ge", 0.2205, 0.7318, 0.4308], ["Ge", 0.5094, 0.0365, 0.4271], ["Ge", 0.7376, 0.2192, 0.4291], ["Ge", 0.5293, 0.5179, 0.4348], ["Ge", 0.7292, 0.7211, 0.4304], ["Ge", 0.1181, 0.3684, 0.3846], ["Ge", 0.3804, 0.1385, 0.3808], ["Ge", 0.1252, 0.8728, 0.3844], ["Ge", 0.3742, 0.6226, 0.3926], ["Ge", 0.6293, 0.3704, 0.3899], ["Ge", 0.8778, 0.1117, 0.389], ["Ge", 0.6161, 0.8711, 0.3916], ["Ge", 0.8687, 0.6274, 0.3837], ["Ge", 0.9931, 0.2436, 0.3432], ["Ge", 0.253, 0.0003, 0.3428], ["Ge", 0.9982, 0.7515, 0.342], ["Ge", 0.2514, 0.4977, 0.3452], ["Ge", 0.5073, 0.2597, 0.3413], ["Ge", 0.7483, 0.9903, 0.3456], ["Ge", 0.4959, 0.7477, 0.3456], ["Ge", 0.7476, 0.4963, 0.3433], ["Ge", 0.125, 0.125, 0.3003], ["Ge", 0.375, 0.375, 0.3003], ["Ge", 0.125, 0.625, 0.3003], ["Ge", 0.375, 0.875, 0.3003], ["Ge", 0.625, 0.125, 0.3003], ["Ge", 0.875, 0.375, 0.3003], ["Ge", 0.625, 0.625, 0.3003], ["Ge", 0.875, 0.875, 0.3003], ["Ge", 0.0, 0.0, 0.2574], ["Ge", 0.25, 0.25, 0.2574], ["Ge", 0.0, 0.5, 0.2574], ["Ge", 0.25, 0.75, 0.2574], ["Ge", 0.5, 0.0, 0.2574], ["Ge", 0.75, 0.25, 0.2574], ["Ge", 0.5, 0.5, 0.2574], ["Ge", 0.75, 0.75, 0.2574], ["Ge", 0.125, 0.375, 0.2145], ["Ge", 0.375, 0.125, 0.2145], ["Ge", 0.125, 0.875, 0.2145], ["Ge", 0.375, 0.625, 0.2145], ["Ge", 0.625, 0.375, 0.2145], ["Ge", 0.875, 0.125, 0.2145], ["Ge", 0.625, 0.875, 0.2145], ["Ge", 0.875, 0.625, 0.2145], ["Ge", 0.0, 0.25, 0.1716], ["Ge", 0.25, 0.0, 0.1716], ["Ge", 0.0, 0.75, 0.1716], ["Ge", 0.25, 0.5, 0.1716], ["Ge", 0.5, 0.25, 0.1716], ["Ge", 0.75, 0.0, 0.1716], ["Ge", 0.5, 0.75, 0.1716], ["Ge", 0.75, 0.5, 0.1716], ["Ge", 0.125, 0.125, 0.1287], ["Ge", 0.375, 0.375, 0.1287], ["Ge", 0.125, 0.625, 0.1287], ["Ge", 0.375, 0.875, 0.1287], ["Ge", 0.625, 0.125, 0.1287], ["Ge", 0.875, 0.375, 0.1287], ["Ge", 0.625, 0.625, 0.1287], ["Ge", 0.875, 0.875, 0.1287], ["Ge", 0.9947, 0.0093, 0.0838], ["Ge", 0.2575, 0.241, 0.0862], ["Ge", 0.9982, 0.4983, 0.0864], ["Ge", 0.2433, 0.7595, 0.0876], ["Ge", 0.5077, 0.0021, 0.0846], ["Ge", 0.7407, 0.2534, 0.0836], ["Ge", 0.5021, 0.5006, 0.0845], ["Ge", 0.7493, 0.7476, 0.0844], ["Ge", 0.1148, 0.3541, 0.0478], ["Ge", 0.3921, 0.1312, 0.0397], ["Ge", 0.1316, 0.8909, 0.0433], ["Ge", 0.3642, 0.6323, 0.047], ["Ge", 0.6427, 0.397, 0.0375], ["Ge", 0.8614, 0.1286, 0.0378], ["Ge", 0.6232, 0.8708, 0.0398], ["Ge", 0.8844, 0.6297, 0.0415], ["Ge", 0.9796, 0.2685, 0.9975], ["Ge", 0.2842, 0.9851, 0.0001], ["Ge", 0.0114, 0.7662, 0.0004], ["Ge", 0.2345, 0.491, 0.0117], ["Ge", 0.4827, 0.2999, 0.9994], ["Ge", 0.7828, 0.9583, 0.9957], ["Ge", 0.4693, 0.7611, 0.0011], ["Ge", 0.8087, 0.498, 0.987], ["N", 0.3499, 0.8501, 0.9751], ["O", 0.3452, 0.6286, 0.9491], ["N", 0.9843, 0.0012, 0.6038], ["O", 0.3344, 0.5203, 0.8111], ["O", 0.0236, 0.4442, 0.5397], ["O", 0.4035, 0.016, 0.4667], ["O", 0.1857, 0.4672, 0.9582], ["Ta", 0.2457, 0.9828, 0.4842], ["O", 0.235, 0.0811, 0.9608], ["O", 0.2589, 0.7016, 0.7262], ["O", 0.2729, 0.818, 0.473], ["Ta", 0.6687, 0.8821, 0.8022], ["Ta", 0.8766, 0.0705, 0.5637], ["O", 0.5094, 0.4495, 0.6643], ["O", 0.2642, 0.0442, 0.5376], ["N", 0.5728, 0.0188, 0.6429], ["Ta", 0.3147, 0.2388, 0.8555], ["O", 0.1446, 0.1828, 0.6048], ["O", 0.3687, 0.419, 0.9941], ["N", 0.7091, 0.7105, 0.7938], ["O", 0.6419, 0.293, 0.6155], ["Ta", 0.5473, 0.3749, 0.7178], ["Ta", 0.0773, 0.573, 0.5092], ["Ta", 0.952, 0.2536, 0.6961], ["O", 0.8782, 0.6096, 0.9496], ["O", 0.5336, 0.9183, 0.8327], ["O", 0.6149, 0.7294, 0.6836], ["Ta", 0.626, 0.6139, 0.9222], ["O", 0.9631, 0.1997, 0.8165], ["Ta", 0.694, 0.1546, 0.753], ["O", 0.7336, 0.182, 0.8153], ["O", 0.4931, 0.4726, 0.4903], ["O", 0.0489, 0.3262, 0.7399], ["N", 0.6418, 0.6111, 0.4595], ["O", 0.4081, 0.1781, 0.6207], ["O", 0.8233, 0.7899, 0.4661], ["O", 0.5751, 0.6772, 0.9722], ["Ta", 0.1085, 0.0764, 0.9223], ["Ta", 0.3995, 0.039, 0.6571], ["N", 0.1763, 0.1068, 0.4466], ["Ta", 0.2859, 0.1533, 0.582], ["Ta", 0.6823, 0.1511, 0.6475], ["Ta", 0.9061, 0.8491, 0.6289], ["O", 0.8287, 0.8462, 0.5796], ["O", 0.7815, 0.8823, 0.6613], ["O", 0.7511, 0.6224, 0.8798], ["O", 0.9211, 0.6806, 0.6312], ["Ta", 0.6371, 0.3204, 0.8307], ["N", 0.2704, 0.9944, 0.6234], ["Ta", 0.8868, 0.3577, 0.5113], ["Ta", 0.0567, 0.7935, 0.8072], ["O", 0.1429, 0.9083, 0.923], ["Ta", 0.6154, 0.9014, 0.6867], ["N", 0.1009, 0.6949, 0.9595], ["N", 0.9989, 0.7095, 0.5289], ["N", 0.6255, 0.2456, 0.6959], ["O", 0.3611, 0.0793, 0.859], ["O", 0.6641, 0.4799, 0.8264], ["Ta", 0.37, 0.1465, 0.7575], ["O", 0.0418, 0.6058, 0.6931], ["Ta", 0.8854, 0.5692, 0.6714], ["O", 0.8456, 0.1721, 0.661], ["N", 0.7558, 0.9372, 0.8538], ["O", 0.1853, 0.881, 0.831], ["O", 0.3288, 0.113, 0.703], ["N", 0.9395, 0.4076, 0.9728], ["Ta", 0.362, 0.4645, 0.9323], ["O", 0.8137, 0.6453, 0.7134], ["Ta", 0.7956, 0.5988, 0.8273], ["O", 0.657, 0.5007, 0.7295], ["O", 0.7437, 0.5216, 0.6389], ["O", 0.2302, 0.657, 0.8846], ["Ta", 0.3418, 0.4096, 0.5104], ["N", 0.8258, 0.2735, 0.4691], ["Ta", 0.6099, 0.2301, 0.9237], ["O", 0.5511, 0.5239, 0.5719], ["O", 0.4853, 0.2821, 0.8483], ["Ta", 0.1089, 0.0278, 0.6418], ["Ta", 0.251, 0.7722, 0.9309], ["Ta", 0.0278, 0.5438, 0.9403], ["O", 0.0491, 0.518, 0.8851], ["O", 0.4073, 0.3159, 0.7392], ["O", 0.6249, 0.3123, 0.7706], ["O", 0.9364, 0.696, 0.8293], ["O", 0.5284, 0.1083, 0.7635], ["O", 0.563, 0.0806, 0.9031], ["Ta", 0.3366, 0.6499, 0.7758], ["Ta", 0.348, 0.9203, 0.8374], ["O", 0.8808, 0.463, 0.8016], ["O", 0.1769, 0.1823, 0.8855], ["O", 0.4455, 0.9043, 0.6898], ["O", 0.7275, 0.9569, 0.9442], ["O", 0.1171, 0.4031, 0.8198], ["O", 0.1648, 0.6537, 0.8049], ["Ta", 0.6449, 0.6656, 0.7359], ["O", 0.282, 0.2329, 0.8013], ["N", 0.471, 0.314, 0.942], ["O", 0.5943, 0.779, 0.9021], ["O", 0.4835, 0.6253, 0.7496], ["O", 0.9609, 0.4806, 0.4722], ["N", 0.2918, 0.3364, 0.466], ["O", 0.3816, 0.7759, 0.8046], ["O", 0.907, 0.8722, 0.9819], ["O", 0.8635, 0.9734, 0.5185], ["O", 0.5, 0.5307, 0.9027], ["Ta", 0.8608, 0.7971, 0.5218], ["O", 0.7276, 0.6933, 0.5327], ["O", 0.3259, 0.0089, 0.7829], ["O", 0.9595, 0.0613, 0.8858], ["O", 0.6205, 0.1273, 0.449], ["O", 0.0185, 0.1676, 0.9577], ["O", 0.3503, 0.8504, 0.8886], ["O", 0.693, 0.4819, 0.9492], ["O", 0.6818, 0.2006, 0.97], ["Ta", 0.9922, 0.3436, 0.7924], ["O", 0.6981, 0.044, 0.7062], ["Ta", 0.1107, 0.7496, 0.7057], ["O", 0.7416, 0.0956, 0.5926], ["Ta", 0.2003, 0.5299, 0.8508], ["Ta", 0.6423, 0.5571, 0.5203], ["O", 0.7081, 0.2994, 0.8833], ["O", 0.612, 0.854, 0.746], ["N", 0.2893, 0.4053, 0.883], ["Ta", 0.8812, 0.0569, 0.8373], ["O", 0.9284, 0.4032, 0.6729], ["O", 0.2433, 0.5402, 0.5216], ["N", 0.118, 0.6202, 0.4504], ["O", 0.7597, 0.0046, 0.7779], ["O", 0.0711, 0.1414, 0.6833], ["O", 0.9698, 0.9441, 0.8133], ["N", 0.0665, 0.8711, 0.6643], ["O", 0.3305, 0.2928, 0.5518], ["N", 0.0357, 0.8015, 0.7512], ["Ta", 0.6091, 0.4513, 0.6197], ["N", 0.7493, 0.4408, 0.5285], ["Ta", 0.6437, 0.9332, 0.8972], ["O", 0.9194, 0.2198, 0.547], ["O", 0.8461, 0.2272, 0.7402], ["O", 0.075, 0.9414, 0.4785]]}, "definitions": "The barrier for holes is the channel's valence edge less the insulator's, and that for electrons is the insulator's conduction edge less the channel's. By our own rule, the glass's valence edge passes over one filled level for every 20 anions, which in oxides usually puts it 0.2 to 0.7 eV under the highest, and with nitrogen can put it further. Its conduction edge passes over up to as many empty levels that are spread over fewer than ten atoms.", "run_times": ["r²SCAN and HSE06 on the channel's crystal in our DFT code (8 atoms): 44 s on 16 vCPUs (Intel Xeon).", "melt, quench and vibrations of the glass with PET-MAD, 6 runs (98 atoms): 875 to 1,927 s each on 4 vCPUs (AMD EPYC, Intel Xeon).", "r²SCAN relaxation of the glass in our DFT code, 6 runs (98 atoms): 231 to 606 s each on 16 vCPUs (AMD EPYC, Intel Xeon).", "levels of the glass in our DFT code, once with HSE06 and twice with dielectric-dependent PBE0, 6 runs (98 atoms): 158 to 317 s each on 16 vCPUs (AMD EPYC).", "melt and quench of the insulator on the channel with PET-MAD, 10 runs (227 atoms): 676 to 1,811 s each on 16 vCPUs (AMD EPYC, Intel Xeon).", "r²SCAN relaxation of the stack in our DFT code, 10 runs (227 atoms): 217 to 669 s each on 16 vCPUs (AMD EPYC, Intel Xeon)."]}